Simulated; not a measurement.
{"formula": "RbCo2O4", "space_group": "Pmmn", "property": "electric field gradients and quadrupole couplings", "method": {"name": "r²SCAN+U (U = 2.3 eV on Co)", "program": "dft", "known_error": "In our tests on 74 crystals, none a known magnet or with a U, 83 quadrupole couplings lay typically 10% from the measured ones, but small ones can be far off, and in four salts with nearly degenerate d orbitals Fe's Mössbauer splittings were mostly 1.6 to 3 times too large."}, "notes": ["The gradients are for atoms at rest. Vzz is the tensor's principal value of largest size. A coupling is the size of eQVzz/h, for the isotope's tabulated quadrupole moment Q (Stone, IAEA, INDC(NDS)-0833, 2021). A site's number counts its element's sites in the structure's order.", "The gradients are those of the magnetic state, whose order, uneven filling of the orbitals or slight distortion can give a site a gradient or an asymmetry that the structure's symmetry forbids. Where it makes a site's atoms differ, the largest is given. An NQR line leaves out the hyperfine field of that order, which would split it.", "The remaining notes are on the crystal's structure and ground state.", "In our tests on oxides, the gap in r²SCAN with a U missed measured ones by 0.5 eV on average, and was about as often too wide as too narrow.", "r²SCAN+U can choose the wrong magnetic order, or give one to a crystal that really has none."], "caution": "Some of these results are doubtful; see the notes after them.", "values": {"sites": {"Rb1": {"Vzz_1e21_V_per_m2": -15.1, "asymmetry": 0.15, "isotope": "87Rb", "quadrupole_coupling_size_MHz": 48.8, "highest_NQR_line_MHz": 24.5}, "Rb2": {"Vzz_1e21_V_per_m2": -14.0, "asymmetry": 0.29, "isotope": "87Rb", "quadrupole_coupling_size_MHz": 45.2, "highest_NQR_line_MHz": 22.9}, "Co1": {"Vzz_1e21_V_per_m2": 13.7, "asymmetry": 0.49, "Vzz_axis": "along b", "isotope": "59Co", "quadrupole_coupling_size_MHz": 139, "highest_NQR_line_MHz": 29.0}, "Co2": {"Vzz_1e21_V_per_m2": -1.14, "asymmetry": 0.32, "Vzz_axis": "at 76° to its shortest bond (to O)", "isotope": "59Co", "quadrupole_coupling_size_MHz": 11.6, "highest_NQR_line_MHz": 2.46}, "O1": {"Vzz_1e21_V_per_m2": -4.19, "asymmetry": 0.54, "isotope": "17O", "quadrupole_coupling_size_MHz": 2.59, "highest_NQR_line_MHz": 0.741}, "O2": {"Vzz_1e21_V_per_m2": -3.55, "asymmetry": 0.81, "isotope": "17O", "quadrupole_coupling_size_MHz": 2.2, "highest_NQR_line_MHz": 0.599}, "O3": {"Vzz_1e21_V_per_m2": 3.99, "asymmetry": 0.54, "isotope": "17O", "quadrupole_coupling_size_MHz": 2.47, "highest_NQR_line_MHz": 0.704}}}, "structure": {"origin_choice": 2, "cell": {"a": 5.675, "b": 13.084, "c": 4.887}, "sites": [["Rb", "2a", 0.25, 0.25, 0.1353], ["Rb", "2b", 0.25, 0.75, 0.4564], ["Co", "4c", 0, 0, 0], ["Co", "4e", 0.25, 0.0008, 0.4998], ["O", "4e", 0.25, 0.0736, 0.8344], ["O", "4e", 0.25, 0.5725, 0.1611], ["O", "8g", 0.001, 0.5739, 0.6715]], "relaxed_in": "r²SCAN+U (U = 2.3 eV on Co)", "starting_structure": "a guess, made by putting other elements into another crystal's structure, and relaxing or resizing it with learned potentials"}, "ground_state": {"method": "r²SCAN+U", "program": "dft", "energy_above_hull_meV_per_atom": 0, "magnetic_order": "antiferromagnetic"}, "notes_on_the_results": {"notes": ["By Löwdin's projections, Co1's d orbitals hold 7.07 electrons, and dxy + dx²−y² − (dxz + dyz)/2 − dz² is +0.36, with z along the axis of Vzz; Co2's d orbitals hold 7.27 electrons, and dxy + dx²−y² − (dxz + dyz)/2 − dz² is −0.12, with z along the axis of Vzz. These counts move charge from anions to cations, so they compare only between sites with like neighbours, and to about 0.03 electron. A positive imbalance makes Vzz more positive, but uneven p orbitals, which aren't counted, often outweigh it.", "Where the asymmetry is near 1, Vzz's sign and axis say little.", "The remaining notes are on the crystal's structure and ground state.", "The electrons with a U may settle in several states, and this is the lowest that a search found in this cell."]}, "run_times": {"this_property": ["r²SCAN+U single point with electric field gradients (56 atoms, 60 k-points, spin-polarised): 3.4 min on 16 vCPUs (Intel Xeon).", "r²SCAN+U single point (56 atoms, 60 k-points, spin-polarised): 3.0 min on 16 vCPUs (Intel Xeon).", "Together these used 1.7 vCPU-hours."]}}